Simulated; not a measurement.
{"formula": "BaSnAs2", "space_group": "I-42d", "property": "refractive index and optical absorption", "method": {"name": "r²SCAN+rVV10 by independent particles, moved to HSE06's gap, without excitons, local fields, phonons or spin–orbit coupling", "program": "dft", "known_error": "In our tests on 54 crystals with direct gaps over 1.2 eV, it missed the refractive index measured below the gap by 3% on average, while Abbe numbers were about a quarter too high, and absorption near the edge was often only half the measured."}, "caution": "Some of these results are doubtful; see the notes after them.", "structure": {"cell": {"a": 7.686, "c": 8.42}, "sites": [["Ba", "4a", 0, 0, 0], ["Sn", "4b", 0, 0, 0.5], ["As", "8d", 0.3195, 0.25, 0.125]], "relaxed_in": "r²SCAN+rVV10", "starting_structure": "a calculated one from the Alexandria database"}, "values": {"refractive_index_at_long_wavelengths": 3.29, "electronic_permittivity": 10.8, "refractive_index_at_589_nm": 4.21, "refractive_index_at_589_nm_by_polarisation": {"across c": 4.41, "along c": 3.79}, "birefringence_at_long_wavelengths": 0.406, "birefringence_at_589_nm": 0.625, "abbe_number": null, "onset_of_direct_absorption_at_1_per_μm_eV": 1.18, "onset_above_band_gap_eV": 0.29, "onset_of_direct_absorption_at_10_per_μm_eV": 2.12, "direct_absorption_at_589_nm_per_μm": 9.7, "efficiency_of_an_ideal_solar_cell_0.5_μm_thick_by_direct_absorption_percent": 22.9}, "ground_state": {"method": "r²SCAN+rVV10", "program": "dft", "energy_above_hull_meV_per_atom": 51, "magnetic_order": "none"}, "notes_on_the_results": {"notes": ["Every transition is moved up by 0.18 eV, which makes the least direct gap 0.91 eV, as in HSE06. The band gap in HSE06 is 0.89 eV, and without phonons nothing is absorbed between the two.", "The transition across r²SCAN+rVV10's least direct gap, at Γ, is allowed: its Kane energy 2|p|²/m is 1.70 eV, as a mean over polarisations (0.00 across c and 5.1 along c).", "Some polarisation reaches 1 per μm at 0.94 eV, and at 1.69 eV all of them do, a spread of 0.75 eV. By axis, it is first reached at 1.69 eV across c and 0.94 eV along c.", "Up to 8 eV, the mean ε₂, smoothed by 0.1 eV, has peaks of 15 at 2.9 eV and 17 at 3.7 eV.", "Light of 589 nm lies above the direct gap, so the index there is the real part of a complex one, which we haven't tested and which can change fast with the wavelength. The mean index rises by 0.3388 from 656 to 486 nm, for an Abbe number of 9.5, which doesn't count, since the crystal absorbs at or near those wavelengths.", "Sunlight (AM1.5G) offers 52.1 mA/cm² above the band gap of 0.89 eV, of which a film 500 nm thick on a mirror, with no reflection at its front, absorbs 41.5. With only the radiative loss of a perfect absorber with that gap, a film's efficiency would be 22.9%.", "The onsets share the error of HSE06's gap. In our tests on 27 semiconductors to which it gave under 1 eV, HSE06 missed the measured gap by 0.2 eV on average.", "The remaining notes are on the crystal's structure and ground state.", "Another structure of this formula, one from Alexandria in space group C2/c, lies 44 meV per atom below the crystal.", "At its size, the gap in r²SCAN+rVV10 is typically 20 to 40% too narrow, by our tests, and can be under half the real one."]}, "run_times": {"this_property": ["HSE06 single point with band energies (8 atoms, 4×4×4 k-mesh, bands at 1 k-point): 20 s on 16 vCPUs (AMD EPYC).", "r²SCAN+rVV10 single point with independent-particle optics (8 atoms, 5×5×5 k-mesh, 108 bands, k·p interpolation between the k-points): 55 s on 4 vCPUs (AMD EPYC).", "r²SCAN+rVV10 single point with independent-particle optics (8 atoms, 5×5×5 k-mesh, 1 k-point for the optics, 24 empty bands): 24 s on 4 vCPUs (AMD EPYC).", "Together these used 11 vCPU-minutes."]}}